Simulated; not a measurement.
{"formula": "GdYAgIn", "space_group": "F-43m", "property": "magnetic ground state among collinear orders", "method": {"name": "r²SCAN", "program": "dft", "known_error": "On compounds whose moments are Gd's in our tests, it told rightly whether a magnet has a net moment or is an antiferromagnet in 74 of 88, and gave a net moment to 14 of the 68 antiferromagnets. Its competing phases and elements may have used any of our builds. Put on one zero, their energies agreed within 0.13 meV per atom in nine of ten, but about one magnetic run in fifty ended in another state."}, "notes": ["The moments are spins alone, and a site's is that within a sphere whose radius is about 0.4 of its atom's shortest bond.", "r²SCAN can choose the wrong magnetic order in a metal."], "caution": "Some of these results are doubtful; see the notes after them.", "values": {"magnetic_order": "antiferromagnetic", "kind_of_order_is_decided_in_this_method": true, "net_moment_μB_per_formula_unit": 0.0, "site_moments_μB": {"Gd": [7.3, -7.3], "Y": [0.11, -0.11]}, "list_of_orders": [{"order": "the ground state's order (spins opposed in 2/3 of the Gd–Gd pairs at 5.26 Å and none at 7.44 Å)", "energy_meV_per_magnetic_atom": -22}, {"order": "spins opposed in 2/3 of the Gd–Gd pairs at 5.26 Å and 1/3 at 7.44 Å", "energy_meV_per_magnetic_atom": -8.4}, {"order": "spins opposed in half of the Gd–Gd pairs at 5.26 Å and all at 7.44 Å", "energy_meV_per_magnetic_atom": -4.0}, {"order": "parallel spins", "energy_meV_per_magnetic_atom": 0}]}, "structure": {"cell": {"a": 7.442}, "sites": [["Gd", "4a", 0, 0, 0], ["Y", "4b", 0.5, 0.5, 0.5], ["Ag", "4c", 0.25, 0.25, 0.25], ["In", "4d", 0.75, 0.75, 0.75]], "relaxed_in": "r²SCAN", "starting_structure": "a calculated one from the Alexandria database"}, "ground_state": {"method": "r²SCAN", "program": "dft", "energy_above_hull_meV_per_atom": 5}, "notes_on_the_results": {"notes": ["By their coarse meshes of k-points, the list's energies can be several meV off.", "Spins are opposed in 2/3 of the Gd–Gd pairs at 5.26 Å and in none at 7.44 Å. The spins form alternating (100) layers, 3.7 Å apart.", "This is the lowest state found from four collinear starts. The list's distances and energies, per Gd, are from rougher runs with fewer k-points, on the structure relaxed from parallel spins. With the two compared states relaxed and with the full k-points, this state lies 24 meV per Gd below parallel spins.", "In its magnetic order, a distortion strains the crystal by up to 0.9%, which is averaged out in the structure that is given."]}}